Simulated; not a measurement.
{"capacitor": "A film of wurtzite Al₀.₆₇Sc₀.₃₃N (0001), 8 cation planes thick, at the polar bulk's lattice, between SrO-ended SrMoO₃(001) electrodes", "model": "It's a periodic stack at 0 K, which starts as one domain with abrupt, coherent interfaces, though the search may move their outermost anions. One slab of the electrode joins the film's top to the next image's bottom, which shorts the capacitor. The cell's area is 82.9 Å², each plane has 9 of the film's cations, and the electrodes are strained onto it. The alloy is one ordered arrangement, with the same composition in every layer, and its rarer cations in zigzag chains of neighbours across the film, so its gap can differ from a random alloy's. Unless a change is named, the film starts stoichiometric, in whole bilayers. Polarisation is counted from the flat, layered form's, so it points to the metal-polar face.", "method": "Plane-wave PAW DFT in VASP 6.6.1 at 520 eV, with 3 irreducible k-points, Gaussian smearing of 0.15 eV and no spin. For each face the learned potential PET-MAD proposed structures, from a basin-hopping search of the registry and the outermost atoms' places, at one orientation of the electrode. Where it found several low ones, they were ranked by three DFT steps each, in a film of 6 cation planes whose middle was held as in the bulk. The whole stack's atoms and its third cell vector were then relaxed in r²SCAN+rVV10, with PET-MAD proposing the steps. Every other method is a single point on that structure. A barrier is the distance from the Fermi level to the film's band edge, extrapolated to its outermost cations along the straight line of the electrostatic potential at its middle's atoms, whose slope is the field. In a polar (001) fluorite that line is fitted with a tail from each face, which falls to 31% a plane, so its field is the one that the middle would have without the faces' distortions. r²SCAN+rVV10's edges are those of a crystal that repeats the film's middle, on a Γ-centred mesh and without spin–orbit coupling. Each other method's edges are those, moved by its difference from r²SCAN+rVV10 in the bulk. r²SCAN+rVV10, PBEsol, LDA and RPBE, whose gaps are too small, are each self-consistent in the whole stack. The values with HSE06's edges keep r²SCAN+rVV10's potential and Fermi level in the stack. The polarisation is the Berry phase of the crystal that repeats the middle, and the displacement field adds the electrons' response to the film's field, by PBEsol's optical permittivity. A layer's offset is null where it lacks a fifth or more of the bulk's anions. A contact is a pair within 1.2 times the sum of its covalent radii, and isn't a bond where anions lie between two metals.", "known_errors": "These ideal interfaces miss our marks against measured ones, which are rough, oxidised and full of defects. Our 52 barriers with HSE06's edges are a mean of 0.6 eV (28%) off, counting three that we couldn't calculate as wholly wrong, and their changes between electrodes 0.47 eV (94%), with 71% of signs right. In GaN the Fermi level always came out too near the valence band, by up to 1.2 eV. In our own tests, HSE06 in the whole stack differed from its edges alone by a mean of 0.15 eV, and by up to 0.7 (25%). An electrode twice as thick moved two stacks' barriers by up to 0.07 eV (3%), and Quantum ESPRESSO matched VASP's PBEsol barriers to a mean of 0.01 eV (under 1%). The barriers' changes on switching also miss our mark. Eight are a mean of 0.7 eV (130%) from measured ones, which is worse than guessing no change. SrRuO₃'s screening length on BaTiO₃ is 2.1 and 3.4 times two measured ones. An electrode twice as thick moved two stacks' changes by 0.05 eV (14 and 10%). Faces of nearly the same energy can have very different barriers, and the search can miss a lower one. Between HfO₂, Hf₀.₅Zr₀.₅O₂ and ZrO₂ on one electrode, beyond the usual shift between those films, 30% of the barriers differed by over 0.25 eV (14% of their mean), and the worst by 2.5 eV, which can reverse the change on switching. So such a difference may come from the face that was found, and not from the film or electrode.", "doubts": ["Some of these results are doubtful; see the notes after them."], "the_film's_bulk": {"lattice": "stress-free", "atoms_in_its_cell": 12, "that_cell's_r²SCAN+rVV10_edges_A": [5.636, 5.657, 4.96], "angles_deg": [90.0, 90.0, 119.9], "gaps_eV": {"r²SCAN+rVV10": 3.28, "PBEsol": 2.8, "LDA": 2.75, "RPBE": 2.94, "TASK": 3.93, "HSE06": 4.2}, "the_polar_phase's_r²SCAN+rVV10_polarisation_across_the_film_uC_per_cm2": 106.3, "its_PBEsol_optical_permittivity": 5.7}, "the_electrodes": {"crystal": "cubic perovskite SrMoO₃", "face": "SrO-ended SrMoO₃(001)", "r²SCAN+rVV10_bulk_a_b_c_A": [3.982, 3.982, 3.982], "principal_strains_to_fit_the_film_percent": [4.5, 0.1], "atomic_planes": 7, "atoms_in_its_first_plane": {"O": 5, "Sr": 5}}, "polarised_upwards": {"outcome": "Its middle is no longer one crystal: its layers differ, or its cells side by side do, as in domains. So no barrier or polarisation is given.", "between_the_outermost_cation_planes_A": 16.96, "r²SCAN+rVV10_cation_planes_from_the_bottom": {"height_A": [0.0, 2.45, 4.92, 7.35, 9.78, 12.2, 14.64, 16.96], "cations'_offset_above_their_layer's_anions_A": [0.4, 0.33, 0.33, 0.33, 0.32, 0.33, 0.35, 0.27], "that_offset_in_the_bulk_A": [0.5, 0.5, 0.5, 0.5, 0.5, 0.5, 0.5, 0.5], "states_at_the_Fermi_level_per_eV_and_cation": [0.002, 0.00034, 8.6e-05, 0.00033, 0.0017, 0.0065, 0.013, 0.025], "cations'_mean_Bader_charge_e": [2.21, 2.23, 2.23, 2.23, 2.23, 2.23, 2.22, 2.21]}, "r²SCAN+rVV10_interfaces": {"bottom": {"outermost_cations_to_the_electrode's_first_plane_A": 2.84, "that_plane's_buckling_A": 0.37, "outermost_non-metals'_heights_beyond_those_cations_A": {"N": [-0.03, -0.03, 0.1, 0.5, 0.5, 0.63, 0.64, 0.65, 0.65]}, "contacts_from_the_film_to_the_electrode": [{"pair": "Sc–O", "per_nm2": 1.2, "shortest_and_mean_A": [2.08, 2.08]}, {"pair": "N–Sr", "per_nm2": 13.3, "shortest_and_mean_A": [2.6, 2.84]}, {"pair": "Al–Sr", "per_nm2": 9.6, "shortest_and_mean_A": [2.97, 3.29]}, {"pair": "Sc–Sr", "per_nm2": 9.6, "shortest_and_mean_A": [3.19, 3.61]}], "Bader_charge_of_the_electrode's_nearer_half_e_per_nm2": 2.38, "outermost_non-metals'_mean_Bader_charges_e": {"N": -2.14}, "search": "PET-MAD relaxed 192 structures, and DFT tried 2. In J/m² over the chosen one they had 0.00, 0.08 in r²SCAN+rVV10, roughly, and 0.00, 0.18 on PET-MAD."}, "top": {"outermost_cations_to_the_electrode's_first_plane_A": 2.44, "that_plane's_buckling_A": 0.84, "outermost_non-metals'_heights_beyond_those_cations_A": {"N": [-0.45, -0.45, -0.4, -0.4, -0.28, -0.28, -0.15, -0.15, 0.09]}, "contacts_from_the_film_to_the_electrode": [{"pair": "Al–O", "per_nm2": 4.8, "shortest_and_mean_A": [1.77, 1.78]}, {"pair": "Sc–O", "per_nm2": 1.2, "shortest_and_mean_A": [1.93, 1.93]}, {"pair": "N–Sr", "per_nm2": 6.0, "shortest_and_mean_A": [2.86, 3.07]}, {"pair": "Al–Sr", "per_nm2": 12.1, "shortest_and_mean_A": [3.09, 3.36]}, {"pair": "Sc–Sr", "per_nm2": 7.2, "shortest_and_mean_A": [3.34, 3.58]}], "Bader_charge_of_the_electrode's_nearer_half_e_per_nm2": -2.46, "outermost_non-metals'_mean_Bader_charges_e": {"N": -2.23}, "search": "PET-MAD relaxed 192 structures, and DFT tried 4. In J/m² over the chosen one they had 0.00, 0.07, 0.29, 0.36 in r²SCAN+rVV10, roughly, and 0.00, 0.02, 0.25, 0.27 on PET-MAD."}}, "r²SCAN+rVV10_structure": {"formula": "Sc24N72Al48O50Sr20Mo15", "cell_A": [[5.636, 0.0, 0.0], [-2.818, 14.715, 0.0], [1.624, 0.007, 33.922]], "only_these_atoms_are_printed": "those from 0.7 Å inside the outermost cations' planes to 3.7 Å outside", "atoms_x_y_z_A": "O 3.47 3.54 -3.04; O 0.65 11.16 -3.04; O 3.15 9.14 -3.03; O 0.32 5.58 -3.03; Sr 0.45 2.99 -2.78; Sr 3.27 11.71 -2.78; Sr 3.48 6.13 -2.70; Sr 0.67 8.57 -2.69; O -2.30 14.72 -2.67; Sr 0.44 14.71 -2.67; N 4.62 1.77 -0.65; N 1.80 12.94 -0.65; Sc -2.71 14.71 -0.64; N 1.87 6.66 -0.64; N -0.95 8.05 -0.63; N 1.72 3.13 -0.50; N -1.11 11.59 -0.50; N 2.12 0.00 -0.10; Al 2.88 8.11 0.01; Al 0.06 6.60 0.02; N -0.88 4.91 0.03; N 1.93 9.80 0.03; Al 2.88 1.75 0.04; Al 0.06 12.97 0.04; Sc 2.65 4.85 0.11; Sc -0.17 9.86 0.11; Al -0.04 3.17 0.15; Al 2.77 11.55 0.15; Al 1.92 3.27 16.34; Al -0.90 11.44 16.34; N 0.13 3.06 16.51; N 2.95 11.65 16.51; N 2.67 4.92 16.56; N -0.14 9.80 16.56; Sc -0.91 4.81 16.66; Sc 1.91 9.91 16.66; N 2.95 1.80 16.68; N 0.14 12.92 16.68; N 0.06 6.66 16.81; N 2.88 8.06 16.81; N 2.62 14.72 17.05; Sc -0.85 14.71 17.29; Al -0.91 8.26 17.32; Al 1.91 6.46 17.32; Al 4.73 1.78 17.34; Al 1.91 12.93 17.34; O 4.72 2.38 19.03; O 1.90 12.33 19.03; O 2.03 6.26 19.08; O -0.80 8.46 19.08; O 2.14 0.00 19.22; Sr 2.19 2.74 19.61; Sr -0.63 11.98 19.62; Sr -0.67 6.06 19.74; Sr 2.17 8.66 19.75; Sr 2.13 14.72 19.87"}}, "notes_on_the_results": {"doubts": ["In this stack, the film didn't keep its starting state throughout. Its middle is no longer one crystal: its layers differ, or its cells side by side do, as in domains. So no barrier or polarisation is given.", "In this stack, the top electrode's plane 1, counted from the film, rearranged, with atoms 0.5 Å (rms) from its crystal's sites."]}, "run_times": ["r²SCAN+rVV10 relaxation of the film's bulk crystal in VASP (12 atoms): 1,844 s on 32 vCPUs (AMD EPYC).", "r²SCAN+rVV10, PBEsol, LDA, RPBE, TASK band edges of the film's bulk crystal in VASP (12 atoms): 82 s on 32 vCPUs (Intel Xeon).", "HSE06 band edges of the film's bulk crystal in VASP (12 atoms): 927 s on 32 vCPUs (AMD EPYC).", "r²SCAN+rVV10 Berry phases and PBEsol optical permittivity of the film's bulk crystal in VASP (12 atoms): 672 s on 32 vCPUs (AMD EPYC).", "r²SCAN+rVV10 relaxation of an electrode's bulk crystal in VASP (5 atoms): 350 s on 16 vCPUs (AMD EPYC).", "search for an interface's structure with the learned potential PET-MAD, 2 runs (157 atoms): 1,270 to 1,360 s each on 32 vCPUs (AMD EPYC).", "first relaxation of a capacitor with the learned potential PET-MAD, 6 runs (193 to 229 atoms): 22 to 28 s each on 8 vCPUs (AMD EPYC).", "r²SCAN+rVV10 relaxation of a capacitor in VASP, with steps from PET-MAD, 6 runs (193 to 229 atoms): 3,267 to 14,678 s each on 32 vCPUs (AMD EPYC, Intel Xeon).", "r²SCAN+rVV10 single point of a capacitor in VASP, with Bader charges by critic2 (229 atoms): 4,493 s on 32 vCPUs (AMD EPYC).", "PBEsol, LDA, RPBE single points of a capacitor in VASP (229 atoms): 4,275 s on 32 vCPUs (AMD EPYC).", "PBEsol single point of a capacitor in VASP (229 atoms): 1,953 s on 32 vCPUs (AMD EPYC).", "r²SCAN+rVV10 single point of a capacitor with spin in VASP (229 atoms): 6,201 s on 32 vCPUs (AMD EPYC).", "r²SCAN+rVV10 single point of a capacitor with spin in VASP, with no result as it passed its time limit: 28,804 s on 32 vCPUs (Intel Xeon).", "TASK single point of a capacitor in VASP (229 atoms): 2,034 s on 32 vCPUs (AMD EPYC).", "r²SCAN+rVV10 band edges and Berry phase of a crystal that repeats the film's middle in VASP (12 atoms): 100 s on 32 vCPUs (Intel Xeon)."]}